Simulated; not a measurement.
{"formula": "Sr2Ag3", "space_group": "Immm", "property": "optical response and colour of a metal", "method": {"name": "r²SCAN", "program": "dft", "known_error": "In our tests on 21 metals, its reflectance near 633 nm missed the measured one by 4 percentage points in the median, but by 19 to 28 in copper, TiN and AuAl₂, and in an earlier test by 38 in VN."}, "notes": ["The spectrum is that of independent particles, without local fields or spin–orbit coupling. The free electrons' damping isn't calculated, but taken as 0.1 eV. The transitions between bands are smeared by 0.1 eV, and their lifetimes, which would smooth peaks and dips, are left out.", "A reflectance is a flat surface's at normal incidence, and the colour is that of its mirror reflection in daylight. They and ε are means over polarisations. The film is free-standing and has that mean ε, and the sunlight is AM1.5G. The sphere is far smaller than the wavelength, and a value for a range is a mean over photon energy.", "r²SCAN puts the filled d bands of Ag too high, so any transitions from them begin too low, in a true metal by some tenths of an eV.", "The lowest plasmon is taken as the first energy at which ε₁ rises through zero with an ε₂ under 2, or under 5 if that zero is sharp. The strongest peak of energy loss can lie far higher."], "values": {"unscreened_plasma_energy_of_free_electrons_eV": 4.35, "least_unscreened_plasma_energy_over_polarisations_eV": 3.46, "polarisation_of_plasmon_and_onset": "along b", "lowest_plasmon_eV": 4.19, "interband_onset_eV": null, "width_of_clear_window_above_plasmon_eV": 0.0, "reflectance_percent": {"450 nm": 62, "550 nm": 64, "633 nm": 67, "650 nm": 67}, "permittivity_at_633_nm": {"ε1": -9.1, "ε2": 7.7}, "interband_ε2": {"0.5 eV": 75, "0.75 eV": 49, "1 eV": 28, "1.25 eV": 20, "1.5 eV": 13, "2 eV": 7.2, "3 eV": 3.6, "5 eV": 3.0}, "plasmonic_quality_−ε1/ε2_at_633_nm": 1.2, "colour_CIELAB": {"L*": 84, "a*": 2, "b*": 2, "C*": 3}, "sunlight_absorbed_by_an_opaque_piece_percent": 30, "daylight_through_a_10_nm_film_percent": 48, "width_of_hyperbolic_range_eV": 0.0, "absorption_of_a_small_sphere_in_water_um2_per_um3": {"400 to 700 nm": 40, "700 to 1350 nm": 6.4}, "mean_interband_ε2_from_800_to_2500_nm": 34}, "structure": {"cell": {"a": 4.587, "b": 6.38, "c": 9.385}, "sites": [["Sr", "4i", 0, 0, 0.2946], ["Ag", "2b", 0, 0.5, 0.5], ["Ag", "4g", 0, 0.2727, 0]], "relaxed_in": "r²SCAN", "starting_structure": "a calculated one from the Open Quantum Materials Database"}, "ground_state": {"method": "r²SCAN", "program": "dft", "energy_above_hull_meV_per_atom": 32, "magnetic_order": "none"}, "notes_on_the_results": {"notes": ["The free electrons' plasma energy is 4.35 eV (4.5 along a, 5.0 along b and 3.5 along c). The plasmon is given for light polarised along b, where the crystal conducts best. With the transitions between bands, the lowest plasmon lies at 4.19 eV, where that polarisation's ε₁ rises through zero and ε₂, with the free electrons' part, is 1.3. By axis, the lowest plasmons are: none under 8 eV (a zero at 4.42 eV is too damped) along a, 4.19 eV along b and 3.97 eV along c.", "Up to 8 eV, the mean ε₂ of the transitions between bands has a local peak of 4.2 at 5.8 eV. For light polarised along b, the ε₂ of the transitions between bands is already over 1 at 0.3 eV, the lowest energy that is looked at, so no onset is given. It is over 1 at the plasmon, so no clear window, in which it would stay under 1, opens there.", "At 633 nm, by axis, ε is −12 + 6.5i along a, −14 + 7.4i along b and −1.3 + 9.2i along c. Depending on the polarisation, it reflects 78% along a, 80% along b and 44% along c, a contrast of 36 points.", "Between 0.5 and 5 eV, a small sphere of it in water absorbs with its most prominent peak at 3.30 eV, where its cross-section for each volume is 125 μm² per μm³ and ε is −3.4 + 2.0i for the polarisation that absorbs most. The sphere's plasmon needs ε₁ near −3.5 and a small ε₂.", "From 3.97 eV to 4.42 eV, ε₁ is negative for one polarisation and positive for another, and that is the widest of several such stretches. But to count as hyperbolic it has to be larger in size than ε₂ in both, and no such range is 0.05 eV wide. Within that stretch it comes nearest at 4.10 eV, where ε is −0.26 + 2.2i along a, −0.40 + 1.2i along b and 0.64 + 1.9i along c.", "The remaining notes are on the crystal's structure and ground state.", "Another structure of this formula, one from Alexandria in space group Cmcm, lies 15 meV per atom below the crystal."]}, "run_times": {"this_property": ["r²SCAN single point with independent-particle optics (5 atoms, 576 k-points, 288-point k-mesh for the optics, 89 bands, k·p interpolation between the k-points): 78 s on 4 vCPUs (Intel Xeon)."]}}